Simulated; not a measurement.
{"formula": "BaSrW2O8", "space_group": "I-4m2", "property": "refractive index and optical absorption", "method": {"name": "r²SCAN by independent particles, moved to HSE06's gap, without excitons, local fields, phonons or spin–orbit coupling", "program": "dft", "known_error": "In our tests on 54 crystals with direct gaps over 1.2 eV, it missed the refractive index measured below the gap by 3% on average, while Abbe numbers were about a quarter too high, and absorption near the edge was often only half the measured."}, "notes": ["If p, d or f levels of W form a band edge, spin–orbit coupling mixes them, which can brighten a weak or forbidden transition, though not one that parity forbids, and can shrink the spread between polarisations.", "The onsets share the error of HSE06's gap. In our tests on 35 oxides of early transition metals to which it gave over 4 eV, HSE06's gap was always wider than the measured one, mostly an edge of absorption, by 1.0 eV on average.", "The remaining notes are on the crystal's structure and ground state.", "In a wide-gap oxide of Ti, V, Nb, Ta, Mo or W, the gap in r²SCAN is typically 0 to 15% below the measured edge of absorption, by our tests."], "values": {"refractive_index_at_long_wavelengths": 1.79, "electronic_permittivity": 3.22, "refractive_index_at_589_nm": 1.82, "refractive_index_at_589_nm_by_polarisation": {"across c": 1.79, "along c": 1.88}, "birefringence_at_long_wavelengths": 0.079, "birefringence_at_589_nm": 0.084, "abbe_number": 42, "onset_of_direct_absorption_at_1_per_μm_eV": 6.25, "onset_above_band_gap_eV": 0.13, "onset_of_direct_absorption_at_10_per_μm_eV": 6.64, "direct_absorption_at_589_nm_per_μm": 0, "efficiency_of_an_ideal_solar_cell_0.5_μm_thick_by_direct_absorption_percent": 0.0}, "structure": {"cell": {"a": 7.871, "c": 7.028}, "sites": [["Ba", "2a", 0, 0, 0], ["Sr", "2c", 0, 0.5, 0.25], ["W", "2b", 0, 0, 0.5], ["W", "2d", 0, 0.5, 0.75], ["O", "8i", 0.181, 0, 0.6524], ["O", "8i", 0.3242, 0, 0.0914]], "relaxed_in": "r²SCAN", "starting_structure": "a calculated one from the Alexandria database"}, "ground_state": {"method": "r²SCAN", "program": "dft", "energy_above_hull_meV_per_atom": 58, "magnetic_order": "none"}, "notes_on_the_results": {"notes": ["Every transition is moved up by 1.08 eV, which makes the least direct gap 6.15 eV, as in HSE06. The band gap in HSE06 is 6.12 eV, and without phonons nothing is absorbed between the two.", "The transition across r²SCAN's least direct gap, at Γ, is forbidden or nearly so: its Kane energy 2|p|²/m is under 0.01 eV. The first transition at that point whose mean Kane energy is 1 eV or more lies 0.10 eV higher.", "Some polarisation reaches 1 per μm at 6.24 eV, and at 6.40 eV all of them do, a spread of 0.16 eV. By axis, it is first reached at 6.24 eV across c and 6.40 eV along c.", "Up to 13 eV, the mean ε₂, smoothed by 0.1 eV, has peaks of 6.7 at 7.1 eV, 3.1 at 8.5 eV, 5.6 at 10.4 eV and 5.2 at 11.1 eV."]}, "run_times": {"this_property": ["HSE06 single point with band energies (12 atoms, 3×3×3 k-mesh, bands at 4 k-points): 12 s on 16 vCPUs (AMD EPYC).", "r²SCAN single point with independent-particle optics (12 atoms, 72 k-points, 36-point k-mesh for the optics, 112 bands, k·p interpolation between the k-points): 49 s on 4 vCPUs (AMD EPYC).", "r²SCAN single point with independent-particle optics (12 atoms, 72 k-points, 1 k-point for the optics, 47 empty bands): 16 s on 4 vCPUs (AMD EPYC).", "Together these used 7.5 vCPU-minutes."]}}